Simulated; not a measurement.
{"formula": "K2RuOs3O12", "space_group": "C2", "property": "orbital make-up of the electronic states", "method": {"name": "r²SCAN, with Löwdin's projections of the states", "program": "our DFT code", "known_error": "In our tests on 61 crystals, our DFT code and VASP agreed within 0.05 eV on a centre and 1 point on a share nine times in ten, but another choice of orbitals often changes a share by 10 to 60% of itself, and typically moves a centre by 0.1 eV, or by 0.3 for an early metal's d and 0.7 for a metal's p."}, "notes": ["Our DFT code projects the states on free atoms' orbitals, made orthogonal by Löwdin's method, and our own script averages over energy, so counts and shares are approximate.", "A shell's centre is the mean energy of the middle 80% of its filled states, over all its element's atoms, and its marks are the means around their 10% and 90% points. Its count includes its share of the bonds, so a formally empty shell has one too.", "What a shell has below the lowest energy that is counted, as in the 2s bands of N, O and F, is left out, so its count can be short.", "Energies are from the Fermi level, and states are counted down to −12 eV, or −17 for K 3p. A shell may have gaps between its marks, so its centre is a mean and needn't be a level. Weight in a distant band can pull a mark far out, and the centre too.", "Densities of states are of both spins, and are converged to about 5%, except beside narrow peaks and in dips. Those at the Fermi level are averaged over about 0.1 eV, so beside a steep edge they take in its tail.", "The empty d shell of K isn't projected on, though those of Ca, Sr and Ba are. So the other atoms' figures take in part of that weight, and can read up to about a fifth higher than they would beside one of those three.", "The rest of the states lies in shells that aren't named, such as most elements' outer s, or in no orbital, as between the atoms. Most metals' empty p shells aren't projected on, so their neighbours' counts and shares take in part of that weight.", "These states are calculated without spin–orbit coupling, which would split Os 5d.", "The remaining notes are on the crystal's structure and ground state.", "Without a U, r²SCAN can turn an insulating oxide or halide with moments into a metal.", "The magnetic orders were compared without spin–orbit coupling, which is strong on Ru and Os, and can change which is lowest.", "r²SCAN can give a metal moments that are too large, or that the real one lacks, and can choose the wrong order."], "caution": "The crystal's structure or ground state is in some doubt; see the notes after the results.", "values": {"filled_shells": {"K 3p": {"electrons_per_atom": 6.0, "centre_eV": -13.55, "lower_mark_eV": -13.6, "upper_mark_eV": -13.5}, "Ru 4d": {"electrons_per_atom": 5.7, "centre_eV": -4.17, "lower_mark_eV": -7.9, "upper_mark_eV": -0.6}, "Os 5d": {"electrons_per_atom": 5.1, "centre_eV": -5.32, "lower_mark_eV": -8.3, "upper_mark_eV": -0.5}, "O 2p": {"electrons_per_atom": 4.8, "centre_eV": -4.37, "lower_mark_eV": -7.7, "upper_mark_eV": -1.7}}, "states_at_the_fermi_level_per_eV_per_atom": 0.26, "mean_states_per_eV_per_atom_in_ranges_from_the_fermi_level": {"−1.5 to 0 eV": 0.37, "−0.3 to 0 eV": 0.32, "0 to 0.3 eV": 0.34, "0 to 1.5 eV": 0.44}, "shares_at_the_fermi_level_percent": {"O 2p": 47, "Os 5d": 40, "Ru 4d": 11, "the rest": 3}, "states_at_the_fermi_level_per_eV_per_atom_of_its_element": {"Ru 4d": 0.51, "Os 5d": 0.62, "O 2p": 0.18}}, "structure": {"cell": {"a": 12.287, "b": 7.163, "c": 7.111, "beta": 124.89}, "sites": [["K", "4c", 0.1234, 0, 0.3785], ["Ru", "2a", 0, 0.4578, 0], ["Os", "2b", 0, 0.4632, 0.5], ["Os", "4c", 0.2498, 0.7094, 0.9968], ["O", "4c", 0.0674, 0.4494, 0.3212], ["O", "4c", 0.1215, 0.6596, 0.6756], ["O", "4c", 0.1263, 0.2745, 0.6903], ["O", "4c", 0.1267, 0.6415, 0.0573], ["O", "4c", 0.1275, 0.2536, 0.0759], ["O", "4c", 0.184, 0.9583, 0.9342]], "relaxed_in": "r²SCAN", "starting_structure": "a calculated one from the Alexandria database"}, "ground_state": {"method": "r²SCAN", "program": "our DFT code", "energy_above_hull_meV_per_atom": 32, "magnetic_order": "antiferromagnetic", "kind_of_order_is_decided_in_this_method": false}, "notes_on_the_results": {"notes": ["Within 1.5 eV of the Fermi level the density of states, per eV and atom and averaged over about 0.1 eV, is highest (0.72) at +0.95 eV. It stays above half of that from +0.48 to +1.13 eV. Unaveraged, it is under 0.002, as in a gap or a very light band, from about −1.83 to −1.38 eV.", "The remaining notes are on the crystal's structure and ground state.", "The crystal's relaxation began in space group R-3m with 18 atoms in the primitive cell, and didn't keep that symmetry.", "The magnetic order is undecided, since the lowest states are too close to rank with confidence.", "Against the structure on which the magnetic orders were first compared, the lowest one's relaxation shifts atoms by up to 0.28 Å."]}, "run_times": {"this_property": ["Our DFT code, r²SCAN single point with density of states (36 atoms, 100 k-points, 630-point k-mesh for the density of states, spin-polarised): 25 min on 16 vCPUs (Intel Xeon)."]}}